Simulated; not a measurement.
{"material": "amorphous Be₀.₉Ti₀.₁O₁.₁ on monolayer WSe₂", "family": "amorphous insulators on monolayer channels", "design": {"channel": "WSe2", "host": "Be", "guest": "Ti", "share": 0.1, "nitrogen": 0}, "what": "one periodic stack of amorphous Be₀.₉Ti₀.₁O₁.₁ and monolayer WSe₂, with two interfaces", "formula": "Be72Ti8W12H8O92Se24", "method": "A stack is periodic, with one perfect trigonal prismatic sheet of 12 formula units between the two faces of a film of the insulator. The film was melted and quenched alone by the learned potential PET-MAD, with every mass set to 25 u, and four hydrogens on each face, which extra anions balance (two H₂O in an oxide). Restraints kept it within 21 Å, the anions apart, and each hydrogen on an anion near its face. That potential, with D3's dispersion, laid the sheet on the film and set the stack's height. Then r²SCAN+rVV10 relaxed its atoms for up to about eight steps at Γ, and r²SCAN at one other k-point lined up the sheet and the film's middle by the potentials at their atoms. The insulator's edges are medians over 6 cells of the glass alone, which PET-MAD quenched and r²SCAN relaxed. They are from PBE0 with 1/ε∞ of exact exchange, in one snapshot of PET-MAD's zero-point and 300 K vibrations. The sheet is cut from the 2H crystal, as r²SCAN+rVV10 relaxes that. Its edges are the free sheet's in HSE06, each moved as spin–orbit coupling moves r²SCAN's. The code is our DFT code, but for the crystal, the spin–orbit shifts and the glass's ε∞, which are VASP's.", "check_against_measurements": {"summary": "This method failed its check, against 20 barriers for holes by photoemission on MoS₂ and WS₂ of one or more layers. A change of insulator was 1.31 eV off (root mean square), where 0.5 was allowed and predicting no change gives 1.28. The values were 1.0 eV off, and the worst, one each of TiO₂ and ZnO, 2.5 eV. Three changes of channel on silica were 0.95 eV off, against 0.57. Six conduction edges by internal photoemission were from 0.4 eV too low to 1.4 eV too high. These figures are from before hydrogen was tethered to the anions in the melt. The channel's gap, which the barrier for electrons subtracts, is unchecked, as are the density, the permittivity and the bonds.", "properties": {}}, "caveats": ["The barriers rest on the dipoles of the film's faces, which the potential and the assumed amount of hydrogen set, and the standard errors leave that out. The potential feels no long-range field, and nothing keeps a film unpolarised. So a stack's barriers are for the film's middle, between faces whose own can differ by 2 eV. An insulator that is grown on a sheet may meet it quite differently, and its screening of the sheet's gap isn't included.", "A stack has a gap if r²SCAN gives it over 0.3 eV at its one k-point. The others are averaged in, and the mean is unsound if they are the majority.", "By our own rule, a cell is partly crystallised if its cations' strongest Bragg peak is over half a perfect crystal's. Glassy ones have 0.15 to 0.4 of it, and some lie between.", "The hybrid's gaps of these glasses can miss those of real films by about 2 eV either way. Silica's is 9.9 eV against a measured 8.9 (Afanas'ev and Stesmans, 2000).", "The quick quench leaves defects in some films, such as molecules of water, or silicon with under four anions."], "this_stack": {"electron_barrier_ev": 1.889, "hole_barrier_ev": 3.029, "r2scan_gap_at_one_k_point_ev": 2.288}, "mean_of_all_stacks": {"electron_barrier_ev": 1.904, "hole_barrier_ev": 3.011, "percent_with_a_gap": 100.0}, "partly_crystallised": false, "strongest_bragg_peak_of_the_cations": 0.16, "closest_pair_across_without_hydrogen": {"atoms": "Se–Be", "angstrom": 3.05}, "hydrogens_on_no_anion": 0, "oxygens_with_two_or_more_hydrogens": 0, "quench_ps": 15.3, "structure_from_learned_potential": {"lattice_angstrom": [[11.424, 0.0, 0.0], [-5.712, 9.894, 0.0], [0.0, 0.0, 23.191]], "sites_fractional": [["W", 0.1778, 0.6847, 0.0719], ["Se", 0.8444, 0.3509, 0.0001], ["Se", 0.8449, 0.3512, 0.1443], ["W", 0.3454, 0.018, 0.0723], ["Se", 0.0101, 0.6837, 0.0007], ["Se", 0.0116, 0.6837, 0.1439], ["W", 0.177, 0.1852, 0.072], ["Se", 0.8447, 0.8529, 0.0015], ["Se", 0.8447, 0.8527, 0.1439], ["W", 0.3448, 0.5194, 0.0717], ["Se", 0.0103, 0.1842, 0.0001], ["Se", 0.0117, 0.1859, 0.144], ["W", 0.5108, 0.8522, 0.073], ["Se", 0.1782, 0.5184, 0.9997], ["Se", 0.1775, 0.5185, 0.1433], ["W", 0.5133, 0.3518, 0.0718], ["Se", 0.1775, 0.0183, 0.002], ["Se", 0.178, 0.0182, 0.1436], ["W", 0.6785, 0.685, 0.073], ["Se", 0.3454, 0.352, 0.0003], ["Se", 0.3463, 0.3517, 0.142], ["W", 0.8444, 0.0196, 0.0726], ["Se", 0.5134, 0.6871, 0.0017], ["Se", 0.5105, 0.6845, 0.1445], ["W", 0.678, 0.1848, 0.0722], ["Se", 0.3451, 0.8514, 0.0003], ["Se", 0.3431, 0.851, 0.1443], ["W", 0.8446, 0.5173, 0.0726], ["Se", 0.5119, 0.1846, 0.0001], ["Se", 0.5115, 0.185, 0.1438], ["W", 0.0107, 0.8503, 0.0728], ["Se", 0.6794, 0.5195, 0.0009], ["Se", 0.6785, 0.5177, 0.1446], ["W", 0.0111, 0.3514, 0.0718], ["Se", 0.6774, 0.0176, 0.0007], ["Se", 0.6776, 0.019, 0.1446], ["O", 0.7648, 0.4777, 0.6922], ["O", 0.2018, 0.7329, 0.7289], ["Ti", 0.9298, 0.2753, 0.593], ["O", 0.3748, 0.8581, 0.3064], ["Be", 0.4128, 0.4334, 0.5355], ["O", 0.7001, 0.25, 0.3463], ["Be", 0.2307, 0.7343, 0.309], ["Be", 0.0806, 0.0335, 0.785], ["O", 0.2453, 0.8349, 0.5266], ["Be", 0.8745, 0.5927, 0.5284], ["Ti", 0.7118, 0.0483, 0.7316], ["O", 0.6864, 0.8382, 0.3391], ["O", 0.2808, 0.4286, 0.8557], ["O", 0.8528, 0.0317, 0.7382], ["O", 0.1954, 0.5821, 0.3066], ["O", 0.1392, 0.1781, 0.4551], ["O", 0.2322, 0.0272, 0.4937], ["O", 0.4496, 0.9086, 0.6012], ["O", 0.1551, 0.101, 0.2815], ["Be", 0.9805, 0.2529, 0.356], ["O", 0.9517, 0.8987, 0.8092], ["O", 0.569, 0.2971, 0.444], ["Be", 0.8565, 0.5127, 0.6372], ["O", 0.8965, 0.9553, 0.6379], ["Be", 0.6885, 0.5559, 0.7004], ["Be", 0.0617, 0.7892, 0.6447], ["Be", 0.2399, 0.9401, 0.8369], ["Be", 0.2602, 0.4718, 0.6984], ["Be", 0.3131, 0.8073, 0.5788], ["O", 0.7239, 0.6833, 0.6616], ["O", 0.3335, 0.5125, 0.5405], ["O", 0.5798, 0.983, 0.3797], ["Be", 0.1572, 0.6367, 0.6714], ["Be", 0.1224, 0.9643, 0.6988], ["Be", 0.7328, 0.5046, 0.3516], ["O", 0.9631, 0.7898, 0.2607], ["Be", 0.0043, 0.8176, 0.7659], ["O", 0.3223, 0.8764, 0.4165], ["O", 0.8387, 0.3689, 0.6138], ["O", 0.1691, 0.9406, 0.7714], ["O", 0.5759, 0.4974, 0.746], ["O", 0.3714, 0.2389, 0.7164], ["O", 0.2333, 0.6376, 0.4696], ["O", 0.9211, 0.4472, 0.7665], ["Be", 0.2803, 0.558, 0.8619], ["Be", 0.1209, 0.6764, 0.4836], ["O", 0.8308, 0.7268, 0.8824], ["Be", 0.7154, 0.1271, 0.3768], ["Be", 0.222, 0.3004, 0.409], ["O", 0.7858, 0.5623, 0.5839], ["O", 0.1736, 0.9928, 0.3878], ["O", 0.8099, 0.6244, 0.4751], ["Be", 0.2362, 0.4626, 0.3135], ["O", 0.7841, 0.2318, 0.7231], ["O", 0.3515, 0.2768, 0.3869], ["O", 0.533, 0.5056, 0.4213], ["Be", 0.5647, 0.2465, 0.338], ["O", 0.6999, 0.1351, 0.5772], ["O", 0.0196, 0.6278, 0.6427], ["O", 0.9705, 0.9253, 0.4826], ["O", 0.8263, 0.6632, 0.3546], ["O", 0.6882, 0.8427, 0.8565], ["O", 0.6098, 0.9919, 0.8008], ["O", 0.6239, 0.9607, 0.6675], ["O", 0.4865, 0.0684, 0.499], ["Be", 0.4633, 0.9599, 0.7954], ["Be", 0.8211, 0.8409, 0.849], ["Ti", 0.4898, 0.1759, 0.7149], ["Be", 0.8977, 0.6201, 0.42], ["Be", 0.5945, 0.4058, 0.7962], ["O", 0.5674, 0.1733, 0.6489], ["O", 0.2849, 0.4512, 0.4318], ["Ti", 0.0719, 0.9413, 0.3155], ["O", 0.4429, 0.3475, 0.8232], ["Be", 0.7673, 0.3703, 0.7346], ["Be", 0.4625, 0.3437, 0.4437], ["O", 0.6108, 0.3106, 0.5554], ["O", 0.4032, 0.5106, 0.3325], ["Ti", 0.9783, 0.3268, 0.7313], ["O", 0.1869, 0.1784, 0.8083], ["O", 0.0411, 0.2956, 0.7933], ["Ti", 0.0787, 0.6072, 0.7805], ["Be", 0.0517, 0.1757, 0.5074], ["O", 0.3457, 0.8876, 0.8372], ["Be", 0.6513, 0.8156, 0.5441], ["O", 0.9259, 0.9294, 0.348], ["Be", 0.8313, 0.789, 0.4818], ["Be", 0.9521, 0.6748, 0.3071], ["O", 0.9203, 0.528, 0.2967], ["Ti", 0.6539, 0.0726, 0.5008], ["O", 0.6466, 0.9154, 0.5023], ["Be", 0.4208, 0.5649, 0.404], ["Be", 0.0392, 0.5035, 0.3125], ["Be", 0.8174, 0.9771, 0.3434], ["Be", 0.3175, 0.7522, 0.8556], ["O", 0.5477, 0.5166, 0.5734], ["O", 0.0448, 0.8529, 0.5818], ["Be", 0.1875, 0.3237, 0.8071], ["O", 0.9878, 0.6929, 0.8029], ["O", 0.1807, 0.6104, 0.8433], ["Be", 0.2467, 0.5258, 0.5941], ["Be", 0.5287, 0.8447, 0.6257], ["O", 0.827, 0.1, 0.8761], ["Be", 0.0716, 0.5753, 0.584], ["O", 0.0548, 0.7167, 0.4315], ["O", 0.0072, 0.5941, 0.529], ["Be", 0.2604, 0.8933, 0.7225], ["Be", 0.6766, 0.6107, 0.4425], ["Be", 0.7085, 0.9855, 0.8478], ["Be", 0.4385, 0.9711, 0.3634], ["Be", 0.5538, 0.7151, 0.8708], ["Be", 0.7179, 0.6591, 0.5944], ["Be", 0.7047, 0.3102, 0.4214], ["Be", 0.9596, 0.0764, 0.685], ["O", 0.9302, 0.1806, 0.5294], ["O", 0.3421, 0.5216, 0.6447], ["O", 0.2341, 0.6643, 0.6078], ["O", 0.7292, 0.7595, 0.4326], ["O", 0.3306, 0.0938, 0.8623], ["O", 0.742, 0.1999, 0.4453], ["Be", 0.5787, 0.8449, 0.3794], ["O", 0.0847, 0.4344, 0.583], ["Be", 0.1661, 0.8301, 0.3939], ["Be", 0.4282, 0.4561, 0.8571], ["O", 0.5477, 0.742, 0.5931], ["O", 0.1352, 0.4972, 0.7078], ["Be", 0.4618, 0.5878, 0.6003], ["O", 0.7047, 0.4762, 0.846], ["Be", 0.2419, 0.1702, 0.5092], ["O", 0.2075, 0.9174, 0.664], ["Be", 0.8498, 0.8186, 0.6714], ["O", 0.5885, 0.3982, 0.329], ["Be", 0.1657, 0.2366, 0.2942], ["O", 0.81, 0.4619, 0.3981], ["Be", 0.6366, 0.4478, 0.5697], ["O", 0.1176, 0.8581, 0.8826], ["O", 0.773, 0.7863, 0.5484], ["O", 0.6165, 0.2908, 0.7658], ["Be", 0.9724, 0.7766, 0.856], ["Be", 0.3225, 0.2077, 0.8333], ["Be", 0.5281, 0.2252, 0.5034], ["Ti", 0.968, 0.9553, 0.5652], ["O", 0.9811, 0.2239, 0.6623], ["O", 0.8479, 0.1176, 0.3566], ["O", 0.9704, 0.3763, 0.3477], ["O", 0.4508, 0.7169, 0.4047], ["Be", 0.6836, 0.2632, 0.5986], ["Be", 0.2271, 0.2165, 0.7331], ["Be", 0.4743, 0.4154, 0.3577], ["O", 0.2767, 0.3783, 0.7428], ["O", 0.4104, 0.6976, 0.8721], ["O", 0.1234, 0.7833, 0.3255], ["O", 0.4175, 0.0001, 0.7396], ["Be", 0.2697, 0.528, 0.482], ["O", 0.2106, 0.3662, 0.2572], ["O", 0.9758, 0.8193, 0.699], ["O", 0.1357, 0.2913, 0.3502], ["Be", 0.3208, 0.1278, 0.3727], ["Be", 0.8439, 0.3905, 0.3434], ["Be", 0.1653, 0.906, 0.5376], ["Be", 0.426, 0.3906, 0.7464], ["O", 0.1174, 0.1287, 0.5572], ["O", 0.0965, 0.0852, 0.713], ["Be", 0.3377, 0.9577, 0.4806], ["Be", 0.6984, 0.5944, 0.8755], ["Be", 0.7801, 0.781, 0.3683], ["O", 0.4325, 0.1086, 0.3484], ["Be", 0.109, 0.0172, 0.448], ["Be", 0.3411, 0.7447, 0.4299], ["O", 0.5567, 0.5813, 0.8776], ["O", 0.3848, 0.3019, 0.5059], ["Be", 0.5719, 0.0444, 0.6226], ["H", 0.2651, 0.3901, 0.2229], ["H", 0.4678, 0.5867, 0.3099], ["H", 0.4465, 0.8475, 0.2907], ["H", 0.8783, 0.7813, 0.249], ["H", 0.13, 0.9135, 0.9159], ["H", 0.8847, 0.1826, 0.856], ["H", 0.4138, 0.1118, 0.88], ["H", 0.7941, 0.494, 0.8366]]}, "structure_after_r2scan": {"lattice_angstrom": [[11.424, 0.0, 0.0], [-5.712, 9.894, 0.0], [0.0, 0.0, 23.191]], "sites_fractional": [["W", 0.1959, 0.6925, 0.074], ["Se", 0.8623, 0.3587, 0.0024], ["Se", 0.8631, 0.3588, 0.1471], ["W", 0.3633, 0.0262, 0.0749], ["Se", 0.0278, 0.6908, 0.0027], ["Se", 0.0305, 0.6915, 0.1467], ["W", 0.1946, 0.1926, 0.0751], ["Se", 0.863, 0.8611, 0.0034], ["Se", 0.8626, 0.8607, 0.1464], ["W", 0.3631, 0.5266, 0.0743], ["Se", 0.0288, 0.1923, 0.0021], ["Se", 0.0288, 0.1932, 0.1473], ["W", 0.5294, 0.86, 0.0753], ["Se", 0.196, 0.5255, 0.0021], ["Se", 0.1959, 0.5264, 0.1461], ["W", 0.5303, 0.3591, 0.0749], ["Se", 0.1958, 0.0267, 0.0042], ["Se", 0.1958, 0.0251, 0.1468], ["W", 0.6962, 0.6929, 0.0751], ["Se", 0.3628, 0.3587, 0.0028], ["Se", 0.3634, 0.3594, 0.1459], ["W", 0.8626, 0.0276, 0.0749], ["Se", 0.5308, 0.6946, 0.0036], ["Se", 0.529, 0.6924, 0.1471], ["W", 0.696, 0.1925, 0.0749], ["Se", 0.3633, 0.86, 0.0024], ["Se", 0.3615, 0.8588, 0.1468], ["W", 0.863, 0.5251, 0.0751], ["Se", 0.5299, 0.1927, 0.0026], ["Se", 0.5296, 0.1925, 0.1472], ["W", 0.0289, 0.858, 0.0751], ["Se", 0.6965, 0.5261, 0.0032], ["Se", 0.6969, 0.5261, 0.1472], ["W", 0.0291, 0.3587, 0.0744], ["Se", 0.6954, 0.0257, 0.0027], ["Se", 0.6958, 0.0266, 0.1474], ["O", 0.7621, 0.4779, 0.6918], ["O", 0.1972, 0.7301, 0.7278], ["Ti", 0.9232, 0.2704, 0.5928], ["O", 0.3754, 0.8656, 0.3058], ["Be", 0.401, 0.4259, 0.5347], ["O", 0.6996, 0.2505, 0.3472], ["Be", 0.231, 0.7434, 0.3072], ["Be", 0.0748, 0.0323, 0.7859], ["O", 0.2408, 0.8307, 0.5259], ["Be", 0.8668, 0.5885, 0.5268], ["Ti", 0.7068, 0.0468, 0.7312], ["O", 0.6721, 0.8285, 0.3376], ["O", 0.2769, 0.4269, 0.8549], ["O", 0.8439, 0.0234, 0.7375], ["O", 0.2013, 0.593, 0.3033], ["O", 0.1447, 0.1811, 0.459], ["O", 0.2251, 0.0205, 0.4929], ["O", 0.4452, 0.9074, 0.5999], ["O", 0.1538, 0.0963, 0.2771], ["Be", 0.9685, 0.2357, 0.3547], ["O", 0.9474, 0.8977, 0.8104], ["O", 0.569, 0.3001, 0.4421], ["Be", 0.8531, 0.511, 0.6366], ["O", 0.8932, 0.9536, 0.6378], ["Be", 0.6851, 0.5553, 0.6996], ["Be", 0.058, 0.7878, 0.6437], ["Be", 0.2362, 0.9386, 0.8371], ["Be", 0.2543, 0.465, 0.695], ["Be", 0.3091, 0.8028, 0.5773], ["O", 0.72, 0.6838, 0.6612], ["O", 0.3054, 0.4862, 0.5317], ["O", 0.5728, 0.9811, 0.3838], ["Be", 0.154, 0.6326, 0.6697], ["Be", 0.117, 0.9617, 0.6994], ["Be", 0.736, 0.5024, 0.3506], ["O", 0.9588, 0.7854, 0.2602], ["Be", 0.9998, 0.8163, 0.7671], ["O", 0.3152, 0.8747, 0.416], ["O", 0.833, 0.3665, 0.614], ["O", 0.1646, 0.9383, 0.7716], ["O", 0.5698, 0.495, 0.7436], ["O", 0.366, 0.2348, 0.7159], ["O", 0.2193, 0.6286, 0.4656], ["O", 0.9201, 0.4499, 0.7646], ["Be", 0.276, 0.5559, 0.8627], ["Be", 0.1105, 0.6698, 0.4812], ["O", 0.8271, 0.7262, 0.8843], ["Be", 0.7078, 0.1239, 0.3769], ["Be", 0.2106, 0.2902, 0.4058], ["O", 0.7811, 0.5628, 0.5834], ["O", 0.1682, 0.9955, 0.3865], ["O", 0.8025, 0.6223, 0.4744], ["Be", 0.2707, 0.5043, 0.306], ["O", 0.7813, 0.2311, 0.7233], ["O", 0.3498, 0.2797, 0.3832], ["O", 0.526, 0.5065, 0.4212], ["Be", 0.564, 0.2483, 0.3398], ["O", 0.6944, 0.1341, 0.5748], ["O", 0.0167, 0.626, 0.6414], ["O", 0.9665, 0.9278, 0.4825], ["O", 0.8246, 0.6611, 0.3549], ["O", 0.6828, 0.8395, 0.8567], ["O", 0.6056, 0.9897, 0.8006], ["O", 0.6202, 0.9612, 0.6662], ["O", 0.4779, 0.0712, 0.4979], ["Be", 0.4591, 0.9577, 0.7951], ["Be", 0.8169, 0.8398, 0.8507], ["Ti", 0.4866, 0.1743, 0.7138], ["Be", 0.8928, 0.6209, 0.4189], ["Be", 0.5909, 0.4052, 0.7949], ["O", 0.5641, 0.1726, 0.6477], ["O", 0.2708, 0.4481, 0.4193], ["Ti", 0.066, 0.9411, 0.3141], ["O", 0.4394, 0.347, 0.8219], ["Be", 0.7636, 0.3689, 0.7338], ["Be", 0.4604, 0.3441, 0.4409], ["O", 0.6082, 0.3126, 0.5546], ["O", 0.4243, 0.5362, 0.3275], ["Ti", 0.9765, 0.3281, 0.7299], ["O", 0.1839, 0.1772, 0.8082], ["O", 0.0372, 0.2936, 0.7918], ["Ti", 0.0754, 0.6089, 0.7808], ["Be", 0.06, 0.1807, 0.5114], ["O", 0.3402, 0.8835, 0.8362], ["Be", 0.6449, 0.8129, 0.5444], ["O", 0.9142, 0.9249, 0.3438], ["Be", 0.8273, 0.792, 0.481], ["Be", 0.9534, 0.6744, 0.3068], ["O", 0.9247, 0.5277, 0.298], ["Ti", 0.6403, 0.0679, 0.4988], ["O", 0.6358, 0.9107, 0.5031], ["Be", 0.4161, 0.5653, 0.4021], ["Be", 0.0436, 0.5007, 0.3108], ["Be", 0.803, 0.9692, 0.3395], ["Be", 0.3133, 0.7493, 0.8562], ["O", 0.5339, 0.5082, 0.5739], ["O", 0.0384, 0.8499, 0.5812], ["Be", 0.1837, 0.3224, 0.8064], ["O", 0.9838, 0.6925, 0.8047], ["O", 0.1768, 0.6078, 0.8431], ["Be", 0.2434, 0.5184, 0.5885], ["Be", 0.5235, 0.8439, 0.6251], ["O", 0.827, 0.0965, 0.8738], ["Be", 0.0666, 0.5712, 0.5826], ["O", 0.0486, 0.7197, 0.4314], ["O", 0.9993, 0.5889, 0.5278], ["Be", 0.2565, 0.8914, 0.722], ["Be", 0.6704, 0.6118, 0.4424], ["Be", 0.7048, 0.9827, 0.847], ["Be", 0.4346, 0.9723, 0.3644], ["Be", 0.5493, 0.7124, 0.8725], ["Be", 0.7287, 0.6679, 0.5943], ["Be", 0.7048, 0.311, 0.4217], ["Be", 0.9539, 0.0739, 0.6851], ["O", 0.9304, 0.1684, 0.5335], ["O", 0.3372, 0.513, 0.641], ["O", 0.2308, 0.6593, 0.6057], ["O", 0.7262, 0.7611, 0.4313], ["O", 0.3304, 0.0933, 0.8612], ["O", 0.7403, 0.1995, 0.4465], ["Be", 0.5719, 0.8425, 0.3814], ["O", 0.0765, 0.4295, 0.583], ["Be", 0.1611, 0.8321, 0.3937], ["Be", 0.4244, 0.4544, 0.857], ["O", 0.5422, 0.7384, 0.5944], ["O", 0.1332, 0.4941, 0.7046], ["Be", 0.4741, 0.5876, 0.6089], ["O", 0.7024, 0.4784, 0.8437], ["Be", 0.2428, 0.166, 0.5093], ["O", 0.2022, 0.9161, 0.664], ["Be", 0.8459, 0.8198, 0.6731], ["O", 0.5901, 0.4004, 0.3289], ["Be", 0.157, 0.2263, 0.2987], ["O", 0.8142, 0.4614, 0.3982], ["Be", 0.6298, 0.448, 0.5698], ["O", 0.1151, 0.8598, 0.8836], ["O", 0.7684, 0.7861, 0.5478], ["O", 0.613, 0.2897, 0.7647], ["Be", 0.9689, 0.7764, 0.8582], ["Be", 0.3198, 0.2065, 0.8329], ["Be", 0.5188, 0.2307, 0.5025], ["Ti", 0.9667, 0.959, 0.5651], ["O", 0.9747, 0.2204, 0.6625], ["O", 0.829, 0.1075, 0.353], ["O", 0.9757, 0.3696, 0.344], ["O", 0.4439, 0.7157, 0.4064], ["Be", 0.6799, 0.2627, 0.5965], ["Be", 0.2225, 0.2135, 0.7322], ["Be", 0.4764, 0.4207, 0.3552], ["O", 0.2719, 0.3751, 0.741], ["O", 0.406, 0.6953, 0.8736], ["O", 0.1218, 0.7865, 0.3252], ["O", 0.4146, 0.9984, 0.7389], ["Be", 0.2504, 0.5132, 0.4738], ["O", 0.2196, 0.3692, 0.268], ["O", 0.9701, 0.8163, 0.7001], ["O", 0.1004, 0.2315, 0.356], ["Be", 0.3166, 0.129, 0.3704], ["Be", 0.8496, 0.3885, 0.3443], ["Be", 0.1581, 0.8989, 0.5369], ["Be", 0.4206, 0.3871, 0.7455], ["O", 0.1224, 0.1263, 0.5601], ["O", 0.0907, 0.0827, 0.7132], ["Be", 0.3306, 0.9565, 0.4801], ["Be", 0.695, 0.5937, 0.8757], ["Be", 0.776, 0.7789, 0.3668], ["O", 0.431, 0.1101, 0.3491], ["Be", 0.1055, 0.0186, 0.4478], ["Be", 0.3316, 0.7415, 0.4296], ["O", 0.5526, 0.5785, 0.8786], ["O", 0.3876, 0.2962, 0.5048], ["Be", 0.5686, 0.044, 0.6211], ["H", 0.2795, 0.3814, 0.2361], ["H", 0.5017, 0.6219, 0.3154], ["H", 0.4472, 0.8577, 0.2882], ["H", 0.8734, 0.7768, 0.2494], ["H", 0.1289, 0.916, 0.9169], ["H", 0.8846, 0.1801, 0.8542], ["H", 0.4133, 0.1115, 0.8795], ["H", 0.7923, 0.4977, 0.8339]]}, "definitions": "The barrier for holes is the channel's valence edge less the insulator's, and that for electrons is the insulator's conduction edge less the channel's. By our own rule, the glass's valence edge passes over one filled level for every 20 anions, which in oxides usually puts it 0.2 to 0.7 eV under the highest, and with nitrogen can put it further. Its conduction edge passes over up to as many empty levels that are spread over fewer than ten atoms.", "run_times": ["r²SCAN and HSE06 on the channel in our DFT code, 2 runs (3 to 12 atoms): 24 to 45 s each on 16 vCPUs (AMD EPYC, Intel Xeon).", "melt, quench and vibrations of the glass with PET-MAD, 6 runs (143 atoms): 4,485 to 5,767 s each on 4 vCPUs (AMD EPYC).", "r²SCAN relaxation of the glass in our DFT code, 6 runs (143 atoms): 129 to 551 s each on 16 vCPUs (AMD EPYC, Intel Xeon).", "levels of the glass in our DFT code, once with HSE06 and twice with dielectric-dependent PBE0, 6 runs (143 atoms): 207 to 788 s each on 16 vCPUs (AMD EPYC, Intel Xeon).", "melt and quench of the film with PET-MAD, 16 runs (180 atoms): 1,360 to 6,644 s each on 4 vCPUs (AMD EPYC, Intel Xeon).", "relaxation of the sheet on the film with PET-MAD and D3, 16 runs (216 atoms): 603 to 1,295 s each on 4 vCPUs (AMD EPYC).", "r²SCAN+rVV10 relaxation of the stack in our DFT code, 16 runs (216 atoms): 62 to 134 s each on 16 vCPUs (AMD EPYC, Intel Xeon)."]}